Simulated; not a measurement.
{"formula": "CsNb4Br11", "space_group": "Pmma", "property": "point defect", "of": {"defect": "F on Br's site", "site": ["Br", "2f", 0.25, 0.5, 0.584]}, "method": {"name": "HSE06 supercell at one k-point, with the atoms held where r²SCAN+rVV10 left them after a search in PBEsol, and corrected for its size", "program": "VASP 6.6.1, with our DFT code for the band gap and the permittivities, and pydefect 0.10.1 for the correction"}, "notes": ["VASP then ran HSE06 on one of the defect's structures and on the perfect cell, with the atoms held. Those are the states that were stable in r²SCAN or might become so, and the hybrid hasn't tested any other charge. The valence-band top is the perfect cell's highest level, moved by r²SCAN's step from its k-point to the true top, and the gap of 1.1 eV is HSE06's by our DFT code.", "An electron that might trap itself beside it wasn't sought. Only the nearest neighbours are listed, so longer bonds may be left out."], "caution": "The crystal's structure or ground state is in some doubt; see the notes after the results.", "values": {"host_band_gap_eV": 1.09, "stable_charges": [0], "transition_levels": []}, "structure": {"cell": {"a": 16.961, "b": 7.289, "c": 7.014}, "sites": [["Cs", "2e", 0.25, 0, 0.4954], ["Nb", "4g", 0, 0.2934, 0], ["Nb", "4j", 0.1388, 0.5, 0.8787], ["Br", "2f", 0.25, 0.5, 0.584], ["Br", "4i", 0.0849, 0, 0.1379], ["Br", "4j", 0.0873, 0.5, 0.2224], ["Br", "4k", 0.25, 0.2623, 0.0137], ["Br", "8l", 0.0778, 0.245, 0.6777]], "relaxed_in": "r²SCAN+rVV10", "starting_structure": "a measured one from the Crystallography Open Database"}, "ground_state": {"method": "r²SCAN+rVV10", "program": "our DFT code", "energy_above_hull_meV_per_atom": 0, "magnetic_order": "none"}, "notes_on_the_results": {"notes": ["Charges from +2 to −2 were calculated, in a supercell of 64 atoms whose images lie 10.1 Å apart. There, at one mean-value k-point, away from Γ, VASP relaxed 17 defect structures with PBEsol, and then, with r²SCAN+rVV10, the best at each charge that the defect held. A relaxation stops, often at its first step in the second functional, once it is predicted to gain under 4 meV more in the first or 8 meV in the second, and that gain is counted. One that runs out of steps may have up to 50 meV left. The size correction (after Kumagai and Oba) uses a static permittivity of 6.5 to 9.9 by axis, from our DFT code's perturbation theory with r²SCAN. That functional gives this crystal a direct gap of only 0.51 eV, so the permittivity is a rough one, from a coarse k-mesh that avoids the points of high symmetry. Of three sites it is on the one that is lowest at a charge of 0, by 0.13 and 0.32 eV in PBEsol. Its other charges were started only there, and on another site its levels may differ. Of the five sites that Br has, only three were calculated.", "The defect is neutral at every Fermi level, with no level found in the gap. No positive state was found to be stable in the gap. No negative state was found to be stable in the gap.", "Counting from the valence-band top, the study from r²SCAN+rVV10's energies, in the same gap, has no level in the gap.", "At a charge of 0, it has 2 Nb at 2.26 Å, where Br had 2 Nb at 2.80 Å, and lies 0.8 Å off the site.", "The remaining notes are on the crystal's structure and ground state.", "In r²SCAN+rVV10, a gap as narrow as this crystal's is often half the real one, or less."], "on_the_method": {"known_error": "This sort of defect wasn't checked systematically, but donors' levels deeper than 0.1 eV were 0.3 eV from measured ones on average, and anion vacancies' 0.5 eV."}}, "run_times": {"this_property": ["Our DFT code, r²SCAN single point (32 atoms, 12 k-points): 16 s on 4 vCPUs (AMD EPYC).", "Our DFT code, r²SCAN single point (32 atoms, 60 k-points): 17 s on 16 vCPUs (AMD EPYC).", "Our DFT code, r²SCAN single point with band energies, 3 runs (32 atoms): from 9 s (24 k-points, bands at 4 k-points) to 27 s (36 k-points, bands at 39 k-points) on 16 vCPUs (AMD EPYC), summing to 58 s.", "Our DFT code, HSE06 single point with band energies (32 atoms, 12 k-points, bands at 2 k-points): 3.6 min on 32 vCPUs (AMD EPYC).", "Our DFT code, r²SCAN DFPT permittivity and Born charges with their ground state (32 atoms, 12 k-points): 12 min on 16 vCPUs (Intel Xeon).", "Our DFT code, r²SCAN DFPT Γ-point phonons with their ground state (32 atoms, 12 k-points): 86 min on 16 vCPUs (AMD EPYC).", "pydefect, finite-size charge corrections, 12 runs: 2 to 3 s each on 4 vCPUs, summing to 28 s.", "Its runs, timed or not, include those on the perfect crystal, and the semilocal search for the defect's structures."]}}